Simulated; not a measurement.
{"formula": "BiRhO3", "space_group": "Pnma", "property": "point defect", "of": {"defect": "Bi vacancy"}, "method": {"name": "r²SCAN supercell at one k-point, searched from several starting structures in PBEsol, corrected for its size, and set against HSE06's band edges", "program": "VASP 6.6.1, with our DFT code for the band edges and the permittivity, and pydefect 0.10.1 for the correction"}, "notes": ["Charges from +1 to −3 were calculated, in a supercell of 80 atoms whose images lie 10.7 Å apart. There, at one mean-value k-point, away from Γ, VASP relaxed 33 defect structures with PBEsol, and then, with r²SCAN, the best at each charge that the defect held. A relaxation stops, often at its first step in the second functional, once it is predicted to gain under 4 meV more in the first or 8 meV in the second, and that gain is counted. One that runs out of steps may have up to 50 meV left. The size correction (after Kumagai and Oba) uses a static permittivity of 29 to over 200 by axis.", "At a charge of −1 or above, the vacancy's holes can bond the anions around it in many ways. So further starting structures brought those anions together, or moved one towards the empty site. The most promising new structures, if any, were also relaxed in r²SCAN, and count where it finds them clearly lower. A still lower one isn't ruled out. This method has missed carriers that trap themselves on low-spin Co in its oxides, so it may miss one on Rh here, and a level near a band edge may in truth be deeper.", "The remaining notes are on the crystal's structure and ground state.", "A real form can lie above another if it is made at high pressure or temperature. DFT can also misrank two forms, as r²SCAN puts rutile above anatase, and hcp Co above bcc."], "caution": "Some of these results are doubtful; see the notes after them.", "values": {"host_band_gap_eV": 1.71, "stable_charges": [-1, -2, -3], "further_charges_may_be_stable": true, "transition_levels": [{"charges": "-1/-2", "above_valence_band_eV": null, "below_conduction_band_eV": null}, {"charges": "-2/-3", "above_valence_band_eV": 0.08, "below_conduction_band_eV": 1.63}], "formation_energy_with_fermi_level_at_valence_band_top_eV": {"-1": null, "-2": 4.71, "-3": 4.8}, "formation_energy_with_fermi_level_in_mid_gap_eV": 2.23, "growth_for_these_energies": {"favours_the_defect": "most", "chemical_potentials_from_elements_at_0_K_eV": {"Bi": -0.93}, "in_equilibrium_with": ["the phases into which the crystal would decompose, in its place", "elemental Rh", "solid Bi₂O₃ from the Materials Project", "solid Bi₁₂Rh₁₂O₄₁ from the Materials Project"]}, "unpaired_electrons": {"-2": 1, "-3": 0}}, "structure": {"cell": {"a": 5.853, "b": 7.756, "c": 5.361}, "sites": [["Bi", "4c", 0.0632, 0.25, 0.4846], ["Rh", "4a", 0, 0, 0], ["O", "4c", 0.4589, 0.25, 0.618], ["O", "8d", 0.1865, 0.5428, 0.6723]], "relaxed_in": "r²SCAN", "starting_structure": "a calculated one from the Materials Project"}, "ground_state": {"method": "r²SCAN", "program": "our DFT code", "energy_above_hull_meV_per_atom": 26, "magnetic_order": "none"}, "notes_on_the_results": {"notes": ["Aligned by the mean electrostatic potential, HSE06's valence-band top lies 0.77 eV below r²SCAN's, and its conduction-band bottom 0.32 eV above r²SCAN's, whose gap is 0.62 eV with the supercell's settings. These values leave out spin–orbit coupling, which narrows the ground state's gap by 0.03 eV. Unless it is said below, a deep level stays put while those edges move, so its depth changes by that edge's shift.", "The level (−1/−2) isn't given: a further hole may well be held like the one before it, but this method can't show how deeply. It isn't known whether the defect can turn positive. At a charge of −2 the hole has a wide orbital made of the band's own states, so that hole's energy is counted from the valence-band top, and moves with it from r²SCAN to HSE06.", "At a charge of −3, its 6 nearest O (at first 2.22 to 2.59 Å away) move by up to 0.3 Å outwards. At a charge of −2, with one unpaired electron and 45% of the atoms' spin on two Rh and one O, its 6 nearest O (at first 2.22 to 2.59 Å away) move by up to 0.3 Å outwards.", "These energies put the crystal 26 meV per atom above its competing phases of other formulas, which is within the functional's error, so it is taken as level with them, which narrows the chemical potentials' range or fixes them.", "These further numbers aren't settled. By r²SCAN's own states, at −1, −2 and −3, (−1/−2) lies 4.11 eV inside the valence band. A level so far inside a band says little of the defect, since one of its two states is then far from the lowest at its charge. A carrier in a wide orbital is counted from its band edge there, and moves with it from r²SCAN to HSE06. The energy of so spread a hole depends on the cell. At its one k-point, the perfect crystal's highest filled level lies 0.12 eV below the valence-band top.", "Whether a charge more positive than −1 is stable isn't known, since that turns on an energy that this method can't give.", "These numbers aren't settled, and are only for information. With the Fermi level at the valence-band top, the formation energy came out at 4.69 eV or less at a charge of 0 and 4.69 eV or less at −1. A bound isn't a run's energy, but that of the next charge with a weakly bound carrier added.", "O₂ is taken as no richer than at 1000 K and 1 bar, and all else is at 0 K. With the Fermi level less than 0.11 eV below the conduction-band bottom its energy is below zero, so it would form until it had pushed the Fermi level back.", "The remaining notes are on the crystal's structure and ground state.", "Another structure of this formula, one built by analogy with a form of CaRhO₃, in space group Cmcm, lies 25 meV per atom below the crystal.", "In our tests on compounds of Rh, Ir, Pd, Pt or Au with oxygen or a halogen, so narrow a gap in r²SCAN was typically 45 to 65% narrower than HSE06's, which may itself be too wide."], "on_the_method": {"known_error": "This sort of defect wasn't checked systematically, but donors' levels deeper than 0.1 eV were 0.4 eV from measured ones on average, and anion vacancies' 0.6 eV; formation energies were 0.5 eV off for Schottky and Frenkel pairs, nearly all in halides, and a like calculation of neutral oxygen vacancies was 0.8 eV off."}}, "run_times": {"this_property": ["Our DFT code, r²SCAN single point (20 atoms, 36 k-points): 10 s on 4 vCPUs (AMD EPYC).", "Our DFT code, HSE06 single point with band energies (20 atoms, 64 k-points, bands at 4 k-points): 2.7 min on 16 vCPUs (AMD EPYC).", "Our DFT code, r²SCAN single point with band energies (20 atoms, 90 k-points, bands at 4 k-points): 15 s on 4 vCPUs (AMD EPYC).", "Our DFT code, r²SCAN DFPT Γ-point phonons, permittivity and Born charges with their ground state (20 atoms, 96 k-points, further k-points of its own for the field's response): 1.7 min on 16 vCPUs (AMD EPYC).", "Our DFT code, r²SCAN DFPT Γ-point phonons with their ground state (20 atoms, 392 k-points): 3.8 min on 16 vCPUs (AMD EPYC).", "pydefect, finite-size charge corrections, 35 runs: 2 to 4 s each on 4 vCPUs (AMD EPYC), summing to 1.8 min.", "Its runs, timed or not, include those on the perfect crystal, and any on an element, but not those behind its hull of competing phases."]}}